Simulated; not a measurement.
{"subject": "A step of wet etching: the Si–Si bond of SiH₂–SiH₂ in the ring SiH₂(SiH₂)₄, attacked in water by H₂O₂, as an oxidant, with 3 further water molecules", "context": "The cluster is a free molecule that stands for one site of amorphous silicon, with no lattice to hold it. The etchant is met in peroxide baths. Clusters and etchants are crossed systematically, so this needn't be a workable etch, and one step's rate isn't a film's etch rate.", "cluster_smiles": "[SiH2]1[SiH2][SiH2:1][SiH2:2][SiH2]1", "etchant_smiles": "[OH:3][OH:4]", "numbered_atoms": "1 is the centre, 2 leaves it, and 3 or an atom like it attacks, and parts from 4. Protons on N, O, S and halogens are free to move, so the names are of the starting forms.", "total_charge": 0, "method": {"search": "A learned potential (OrbMol-v2), with a correction for the solvent that we fitted to DFT, searched at random for the complexes, intermediates and saddles, with protons passing directly or by way of the other molecules. It kept only paths on which the named etchant breaks the named bond, though a water may bind the centre too, and which leave the cluster's other bonds whole. So an attack by another of the molecules, on another bond or on a capping group may be faster. Most of that search ran on a quicker network that we taught to copy the potential, which then refined the lowest. All structures are closed shells, so no path by way of radicals, or of the solid's own electrons and holes, was searched.", "structures_and_vibrations": "B3LYP-D4 in PySCF, in a C-PCM continuum of water with SMD's radii (but at least 2 Å for metals), then converged the lowest candidates, followed each saddle downhill to both its ends by relaxations in short steps, and gave the vibrations, by differences of its forces. Its basis is def2-SVP on H to F, and def2-TZVP on heavier atoms without the main groups' f functions, with diffuse functions on N, chalcogens and halogens. Every structure, vibration and energy here is from DFT or beyond. ", "energies": "Final energies are single points by PySCF, in the def2-TZVPD basis with density fitting, in SMD's continuum of water at 25 °C, with SMD18's radii for Br and I and at least 2 Å for each metal. Elements past Kr have def2's scalar-relativistic core potentials, and there is no other relativity, no spin–orbit coupling and no counterpoise correction. The second continuum is C-PCM, with 1.2 times the van der Waals radii (1.32 Å for H, and at least 2.4 Å for metals) and no surface tensions. The values in a vacuum are on the same structures. There most ions with two or more negative charges don't bind their last electrons, which only the basis holds in. CCSD(T) is a composite estimate of its basis limit in a vacuum, with ωB97M-V's solvation energy added: Hartree–Fock in quadruple zeta, MP2's correlation extrapolated from triple and quadruple zeta (both by PySCF), and Psi4's DLPNO-CCSD(T) less its local MP2 in triple zeta, with its normal cut-offs, but for a tight one on pairs and looser ones on triples. The bases are jun-cc-pV(n+d)Z for H, B to F and Al to Cl, cc-pwCVnZ for the d block, and aug-cc-pwCVnZ less its highest diffuse shell for the heavier p block, with core potentials from Cu on. The d block's outer cores and the heavier p block's d shells are correlated, and other cores are frozen. On 14 small reactions of ours, the local approximation was 0.014 eV (0.6% of their mean size) from canonical CCSD(T) on average, and at most 0.04 eV (3%), and bound every complex a little too weakly.", "charges_and_bond_orders": "Charges, Wiberg's bond orders (both in intrinsic atomic orbitals) and frontier levels are ωB97M-V's in SMD. Atoms are numbered by their lines in that point's own structure, and angles are in degrees.", "free_energies": "A free energy adds to each method's energy the zero-point and thermal terms of a rigid rotor and harmonic oscillator, with Grimme's free-rotor entropy for soft modes, at 1 mol/L. Each state is the lowest arrangement that was found for it, with no symmetry number or entropy of conformers, so values are for one bond. Changes of conformer and of hydrogen bonds, the moves of protons away from an intermediate's centre or within the reactants' and products' complexes, and a metal's uptake of water are all taken to be fast.", "barriers_and_rates": "The barrier is the largest rise in free energy along the path, from the separate reactants, their complex, or any intermediate that is reached before that rise's top. B3LYP-D4, with estimated thermal terms, judges which minima off the path are so reached. But where such a minimum seemed deep enough to raise the barrier, and its way in lay within about 30 kJ/mol of that top, ωB97M-V at 25 °C settles it for all methods. Every method's barrier is along the path that is lowest by ωB97M-V, which needn't be its own lowest. Rates are Eyring's, with no tunnelling or recrossing. The continuum is that of pure water at 25 °C at every temperature, which is a rough stand-in for a hot or concentrated bath, and its own entropy is counted in the energy. Bringing molecules together costs a gas's entropy here, so a barrier from the separate reactants probably grows too fast with temperature, by roughly 15 kJ/mol in 100 K, and these rates give no reliable activation energy."}, "known_errors": "These calculations missed their check against measurements, in every method. On 31 measured rates of molecules in water, ωB97M-V's barriers are 13 kJ/mol (17%) off on average, which is over a hundredfold in rate. It orders 49 of 53 clearly different pairs of molecules' rates rightly, but its differences are about as far off as the measured ones are large. Against 19 etch rates of Si, Ge and their compounds, each taken as one site's barrier, it's 27 kJ/mol (30%) off, and orders only 16 of 21 clear pairs rightly, so it doesn't predict selectivities. Its 22 activation energies are 30 kJ/mol (51%) too low on average. No molecule tested an oxidation, fluoride's attack on Si, or any bond of Si or Ge but Si–O, and nothing tested HfO₂, ZrO₂, a low-k film or any III–V compound but AlN. For Si–Si and Si–H bonds, ωB97M-V's barriers are 4 kJ/mol (5%) off on average against five etch rates of silicon, in baths with no oxidant. In our oxidations by peroxides, ωB97M-V is on average 14 kJ/mol (about 12% of the barrier) above CCSD(T) at 100 highest saddles whose O–O is over 1.7 Å, by up to 49, but on average level with it at 292 shorter ones. So a barrier with a long O–O is probably too high, and its choice between two mechanisms with unlike O–O lengths is unreliable. The products' complex is the lowest oxidised form that was found, which may lie further steps beyond the last saddle. In our own tests, three new searches in place of the one, with an earlier and less thorough way of following them up, moved 102 barriers by 4 kJ/mol (6%) on average, 13 of them by over 10, and by at most 26. Converging and vibrating the structures again in a triple-zeta basis on every atom moved 21 smaller cases' barriers by 1.2 kJ/mol (1.4%) on average, and by at most 4. The forces leave out the grid's response. Adding it, on a finer grid, moved 34 structures' free energies by 0.3 kJ/mol on average (0.4% of a typical barrier), and by at most 3.", "separate_reactants": {"about": "The zero of every level is the cluster alone at 1 mol/L, and the etchant together with its waters at 1 mol/L, each in the continuum.", "cluster": {"centre": "Si3", "centre's_charge": 0.21, "centre's_neighbours": [{"atoms": "Si3–Si4", "group": "SiH₂(Si), which leaves", "length_ang": 2.362, "bond_order": 1.0, "charge": 0.22}, {"atoms": "Si3–Si2", "group": "SiH₂(Si)", "length_ang": 2.353, "bond_order": 1.0, "charge": 0.22, "angle_from_the_leaving_atom": 105}, {"atoms": "Si3–H10", "group": "H", "length_ang": 1.488, "bond_order": 0.96, "charge": -0.1, "angle_from_the_leaving_atom": 113}, {"atoms": "Si3–H11", "group": "H", "length_ang": 1.489, "bond_order": 0.96, "charge": -0.11, "angle_from_the_leaving_atom": 109}], "highest_filled_eV": -9.359, "lowest_empty_eV": 0.738}, "etchant_with_its_waters": {"molecules": "H₂O₂ + 3 H₂O", "highest_filled_eV": -10.452}}, "mechanism": "oxidation in several steps", "lowest_path_found": [{"point": "the reactants' complex", "molecules": "Si₅H₁₀ + H₂O₂ + 3 H₂O", "free_energy_at_25_C_kJ_per_mol": {"ωB97M-V": 26.7, "PBE0-D3(BJ)": 32.2, "r²SCAN-D4": 29.5, "LC-ωPBE-D3(BJ)": 29.8, "ωB97M-V in C-PCM": 29.1}, "energy_without_thermal_terms_by_ωB97M-V_kJ_per_mol": -28.6, "centre": "Si3", "centre's_charge": 0.21, "centre's_neighbours": [{"atoms": "Si3–Si4", "group": "SiH₂(Si), which leaves", "length_ang": 2.359, "bond_order": 1.0, "charge": 0.22}, {"atoms": "Si3–Si2", "group": "SiH₂(Si)", "length_ang": 2.358, "bond_order": 1.0, "charge": 0.22, "angle_from_the_leaving_atom": 108}, {"atoms": "Si3–H15", "group": "H", "length_ang": 1.488, "bond_order": 0.96, "charge": -0.11, "angle_from_the_leaving_atom": 111}, {"atoms": "Si3–H16", "group": "H", "length_ang": 1.49, "bond_order": 0.96, "charge": -0.11, "angle_from_the_leaving_atom": 110}]}, {"point": "saddle 1", "what": "Between the two ends of its descents, Si3–O6 forms, H26 moves from O6 to O9 and H27 moves from O9 to O10.", "unstable_mode_per_cm": "297i", "that_mode_mostly_changes": ["O9–H27", "O10–H27"], "free_energy_at_25_C_kJ_per_mol": {"ωB97M-V": 98.2, "PBE0-D3(BJ)": 91.1, "r²SCAN-D4": 79.8, "LC-ωPBE-D3(BJ)": 99.4, "ωB97M-V in C-PCM": 108.4}, "energy_without_thermal_terms_by_ωB97M-V_kJ_per_mol": 48.2, "note": "By ωB97M-V, with the thermal terms, it lies under a neighbouring minimum, and so is no barrier from that side.", "centre": "Si3", "centre's_charge": 0.34, "centre's_neighbours": [{"atoms": "Si3–Si4", "group": "SiH₂(Si), which leaves", "length_ang": 2.363, "bond_order": 0.95, "charge": 0.19}, {"atoms": "Si3–Si2", "group": "SiH₂(Si)", "length_ang": 2.347, "bond_order": 0.98, "charge": 0.2, "angle_from_the_leaving_atom": 110}, {"atoms": "Si3–O6", "group": "O(O)", "length_ang": 2.12, "bond_order": 0.23, "charge": -0.51, "hydrogen_bonds_accepted": 2, "angle_from_the_leaving_atom": 84}, {"atoms": "Si3–H15", "group": "H", "length_ang": 1.488, "bond_order": 0.93, "charge": -0.14, "angle_from_the_leaving_atom": 126}, {"atoms": "Si3–H16", "group": "H", "length_ang": 1.548, "bond_order": 0.8, "charge": -0.24, "angle_from_the_leaving_atom": 93}], "other_changing_bonds": [{"atoms": "O6–H26", "length_ang": 1.549, "bond_order": 0.18}, {"atoms": "O9–H26", "length_ang": 1.028, "bond_order": 0.66}, {"atoms": "O9–H27", "length_ang": 1.3, "bond_order": 0.34}, {"atoms": "O10–H27", "length_ang": 1.136, "bond_order": 0.49}], "other_imaginary_modes_counted_as_real_per_cm": ["31i", "8i"]}, {"point": "intermediate 1", "what": "an adduct", "molecules": "Si₅H₁₁O₂⁻ + H₃O⁺ + 2 H₂O", "free_energy_at_25_C_kJ_per_mol": {"ωB97M-V": 100.5, "PBE0-D3(BJ)": 94.1, "r²SCAN-D4": 83.3, "LC-ωPBE-D3(BJ)": 102.5, "ωB97M-V in C-PCM": 111.5}, "energy_without_thermal_terms_by_ωB97M-V_kJ_per_mol": 45.4, "centre": "Si3", "centre's_charge": 0.35, "centre's_neighbours": [{"atoms": "Si3–Si4", "group": "SiH₂(Si), which leaves", "length_ang": 2.357, "bond_order": 0.95, "charge": 0.18}, {"atoms": "Si3–Si2", "group": "SiH₂(Si)", "length_ang": 2.35, "bond_order": 0.97, "charge": 0.2, "angle_from_the_leaving_atom": 110}, {"atoms": "Si3–O6", "group": "O(O)", "length_ang": 2.05, "bond_order": 0.27, "charge": -0.51, "hydrogen_bonds_accepted": 2, "angle_from_the_leaving_atom": 87}, {"atoms": "Si3–H15", "group": "H", "length_ang": 1.496, "bond_order": 0.91, "charge": -0.15, "angle_from_the_leaving_atom": 127}, {"atoms": "Si3–H16", "group": "H", "length_ang": 1.555, "bond_order": 0.79, "charge": -0.25, "angle_from_the_leaving_atom": 90}]}, {"point": "saddle 2", "what": "Between the two ends of its descents, Si4–O6 forms, Si3–Si4 breaks, O6–O7 breaks and H22 moves from O8 to O7.", "unstable_mode_per_cm": "538i", "that_mode_mostly_changes": ["O6–O7", "Si4–O6"], "free_energy_at_25_C_kJ_per_mol": {"ωB97M-V": 131.7, "PBE0-D3(BJ)": 117.3, "r²SCAN-D4": 84.8, "LC-ωPBE-D3(BJ)": 153.4, "ωB97M-V in C-PCM": 139.7}, "energy_without_thermal_terms_by_ωB97M-V_kJ_per_mol": 79.1, "centre": "Si3", "centre's_charge": 0.52, "centre's_neighbours": [{"atoms": "Si3–Si4", "group": "SiH₂(Si), which leaves", "length_ang": 2.445, "bond_order": 0.73, "charge": 0.18}, {"atoms": "Si3–Si2", "group": "SiH₂(Si)", "length_ang": 2.347, "bond_order": 0.96, "charge": 0.17, "angle_from_the_leaving_atom": 110}, {"atoms": "Si3–O6", "group": "O(O)", "length_ang": 1.792, "bond_order": 0.47, "charge": -0.57, "hydrogen_bonds_accepted": 1, "angle_from_the_leaving_atom": 75}, {"atoms": "Si3–H15", "group": "H", "length_ang": 1.497, "bond_order": 0.89, "charge": -0.17, "angle_from_the_leaving_atom": 132}, {"atoms": "Si3–H16", "group": "H", "length_ang": 1.557, "bond_order": 0.75, "charge": -0.25, "angle_from_the_leaving_atom": 82}], "other_changing_bonds": [{"atoms": "Si4–O6", "length_ang": 2.642, "bond_order": 0.16}, {"atoms": "O6–O7", "length_ang": 1.647, "bond_order": 0.78}, {"atoms": "O7–H22", "length_ang": 1.474, "bond_order": 0.22}, {"atoms": "O8–H22", "length_ang": 1.048, "bond_order": 0.61}]}, {"point": "the products' complex", "molecules": "Si₅H₁₀O + 4 H₂O", "free_energy_at_25_C_kJ_per_mol": {"ωB97M-V": -464.7, "PBE0-D3(BJ)": -442.4, "r²SCAN-D4": -454.4, "LC-ωPBE-D3(BJ)": -456.9, "ωB97M-V in C-PCM": -461.6}, "energy_without_thermal_terms_by_ωB97M-V_kJ_per_mol": -525.3, "centre": "Si3", "centre's_charge": 0.84, "centre's_neighbours": [{"atoms": "Si3–Si4", "group": "SiH₂(O)(Si), which leaves", "length_ang": 3.12, "bond_order": 0, "charge": 0.84}, {"atoms": "Si3–Si2", "group": "SiH₂(Si)", "length_ang": 2.352, "bond_order": 0.96, "charge": 0.17}, {"atoms": "Si3–O6", "group": "O(Si)", "length_ang": 1.668, "bond_order": 0.71, "charge": -1.0, "hydrogen_bonds_accepted": 1}, {"atoms": "Si3–H15", "group": "H", "length_ang": 1.483, "bond_order": 0.93, "charge": -0.14}, {"atoms": "Si3–H16", "group": "H", "length_ang": 1.487, "bond_order": 0.92, "charge": -0.16}]}], "barrier": {"at_25_C_kJ_per_mol": {"ωB97M-V": 131.7, "PBE0-D3(BJ)": 117.3, "r²SCAN-D4": 84.8, "LC-ωPBE-D3(BJ)": 153.4, "ωB97M-V in C-PCM": 139.7}, "range_over_the_methods_kJ_per_mol": 68.6, "that_range_as_percent_of_ωB97M-V's_barrier": 52, "by_ωB97M-V_it_runs": "from the separate reactants to saddle 2", "its_parts_by_ωB97M-V_kJ_per_mol": {"energy_in_a_vacuum": 62.9, "the_continuum": 16.2, "zero_point_energy": -1.4, "thermal_enthalpy": -1.2, "minus_T_times_entropy": 55.2}, "the_same_rise_by_the_structures'_B3LYP-D4_kJ_per_mol": 126.8}, "rates": [{"celsius": 25, "barrier_by_ωB97M-V_kJ_per_mol": 131.7, "log10_of_the_rate_per_second_with_1_mol_per_L_of_etchant": {"ωB97M-V": -10.3, "PBE0-D3(BJ)": -7.8, "r²SCAN-D4": -2.1, "LC-ωPBE-D3(BJ)": -14.1, "ωB97M-V in C-PCM": -11.7}, "log10_of_the_dilute_rate_constant_from_the_separate_reactants_by_ωB97M-V_L_per_mol_s": -10.3}, {"celsius": 80, "barrier_by_ωB97M-V_kJ_per_mol": 142.5, "log10_of_the_rate_per_second_with_1_mol_per_L_of_etchant": {"ωB97M-V": -8.2, "PBE0-D3(BJ)": -6.1, "r²SCAN-D4": -1.3, "LC-ωPBE-D3(BJ)": -11.4, "ωB97M-V in C-PCM": -9.4}}], "another_path": {"mechanism": "oxidation in one step", "points": ["the reactants' complex", {"point": "saddle 3", "what": "Between the two ends of its descents, Si3–O6 forms, Si4–O6 forms, Si3–Si4 breaks, O6–O7 breaks, H22 moves from O8 to O7, H24 moves from O10 to O8, H26 moves from O6 to O9 and H27 moves from O9 to O10.", "unstable_mode_per_cm": "534i", "that_mode_mostly_changes": ["O6–O7", "Si4–O6"], "free_energy_at_25_C_kJ_per_mol": {"ωB97M-V": 138.9, "PBE0-D3(BJ)": 119.7, "r²SCAN-D4": 84.3, "LC-ωPBE-D3(BJ)": 159.3, "ωB97M-V in C-PCM": 148.0}, "energy_without_thermal_terms_by_ωB97M-V_kJ_per_mol": 85.8, "centre": "Si3", "centre's_charge": 0.53, "centre's_neighbours": [{"atoms": "Si3–Si4", "group": "SiH₂(Si), which leaves", "length_ang": 2.456, "bond_order": 0.71, "charge": 0.18}, {"atoms": "Si3–Si2", "group": "SiH₂(Si)", "length_ang": 2.35, "bond_order": 0.96, "charge": 0.17, "angle_from_the_leaving_atom": 110}, {"atoms": "Si3–O6", "group": "O(O)", "length_ang": 1.784, "bond_order": 0.48, "charge": -0.58, "hydrogen_bonds_accepted": 1, "angle_from_the_leaving_atom": 74}, {"atoms": "Si3–H15", "group": "H", "length_ang": 1.498, "bond_order": 0.89, "charge": -0.17, "angle_from_the_leaving_atom": 133}, {"atoms": "Si3–H16", "group": "H", "length_ang": 1.554, "bond_order": 0.75, "charge": -0.25, "angle_from_the_leaving_atom": 81}], "other_changing_bonds": [{"atoms": "Si4–O6", "length_ang": 2.609, "bond_order": 0.17}, {"atoms": "O6–O7", "length_ang": 1.663, "bond_order": 0.76}, {"atoms": "O8–H24", "length_ang": 1.428, "bond_order": 0.25}, {"atoms": "O9–H27", "length_ang": 1.427, "bond_order": 0.25}, {"atoms": "O10–H24", "length_ang": 1.065, "bond_order": 0.58}, {"atoms": "O10–H27", "length_ang": 1.062, "bond_order": 0.59}]}, "the products' complex"], "barrier_at_25_C_kJ_per_mol": {"ωB97M-V": 138.9, "PBE0-D3(BJ)": 119.7, "r²SCAN-D4": 84.3, "LC-ωPBE-D3(BJ)": 159.3, "ωB97M-V in C-PCM": 148.0}}, "net_reaction": {"about": "That bond's reaction with the neutral reagent, between separate molecules in the continuum with no explicit water, each at 1 mol/L but for water, which is pure. The path's own products may differ from these, as by taking up water. Against eight measured equilibria, ωB97M-V's net reactions are 28 kJ/mol (109%) too favourable for the four in which HF replaces a borate's OH, and 6 (47%) off on average for the rest.", "smiles": "OO + [SiH2]1[SiH2][SiH2][SiH2][SiH2]1 >> O + O1[SiH2][SiH2][SiH2][SiH2][SiH2]1", "free_energy_at_25_C_kJ_per_mol": {"ωB97M-V": -487.4, "PBE0-D3(BJ)": -461.3, "r²SCAN-D4": -475.5, "LC-ωPBE-D3(BJ)": -477.9, "CCSD(T)": -494.4, "ωB97M-V in C-PCM": -489.5}, "energy_without_thermal_terms_by_ωB97M-V_kJ_per_mol": -506.3}, "other_saddles_or_held_points": {"about": "These are the structures' own B3LYP-D4 energies, with no thermal terms, above the reactants' complex. None is on the paths above.", "list": [{"between": ["the reactants' complex", "an intermediate with the bond whole"], "is_a_saddle": true, "energy_kJ_per_mol": 75.8, "changing_bonds_ang": ["Si–O 2.08", "O–H 1.56", "O–H 1.15", "O–H 1.02", "O–H 1.28"]}, {"between": ["the products' complex", "an intermediate with the bond whole"], "is_a_saddle": true, "energy_kJ_per_mol": 102.2, "changing_bonds_ang": ["Si–Si 2.44", "Si–O 2.61", "Si–O 1.81", "O–O 1.62", "O–H 1.44", "O–H 1.44", "O–H 1.06", "O–H 1.06"]}]}, "starts_in_the_search": 7758, "series": ["SiH₂ in a ring of SiH₂, in which what changes is the ring's size", "SiH₂–SiH₂ in the ring SiH₂(SiH₂)₄ with each etchant"], "structures_ang": {"the separate cluster": ["Si -0.407 1.244 -1.464", "Si 0.150 1.816 0.748", "Si 1.301 -0.106 1.468", "Si 0.106 -1.907 0.516", "Si -1.144 -0.985 -1.268", "H 0.828 1.282 -2.296", "H -1.418 2.142 -2.084", "H 0.944 3.068 0.868", "H -1.100 1.974 1.542", "H 1.418 -0.213 2.947", "H 2.675 -0.083 0.892", "H -0.813 -2.508 1.521", "H 1.030 -2.972 0.040", "H -2.588 -0.993 -0.901", "H -0.983 -1.759 -2.528"], "the reactants' complex": ["Si -0.382 1.431 -2.090", "Si -1.021 1.732 0.157", "Si 0.944 1.979 1.438", "Si 2.794 1.744 -0.008", "Si 1.972 1.328 -2.176", "O 0.900 -0.888 -0.111", "O 0.716 -2.007 -1.001", "O -1.966 -2.195 -1.074", "O -2.489 -2.003 1.649", "O 0.227 -2.031 2.222", "H -0.861 2.584 -2.905", "H -0.999 0.205 -2.665", "H -1.841 0.594 0.649", "H -1.859 2.960 0.286", "H 0.995 0.963 2.525", "H 0.970 3.320 2.086", "H 3.689 0.646 0.446", "H 3.599 3.000 0.004", "H 2.486 2.357 -3.125", "H 2.434 0.005 -2.676", "H -2.868 -1.140 1.884", "H 0.722 -1.296 0.782", "H -0.278 -2.060 -1.084", "H -2.352 -1.421 -1.511", "H -3.084 -2.659 2.046", "H -2.228 -2.112 -0.127", "H 0.528 -2.951 2.280", "H -0.748 -2.088 2.097"], "saddle 1": ["Si 2.469 -2.442 -0.388", "Si 0.395 -2.679 0.706", "Si 0.267 -0.668 1.909", "Si 1.510 1.006 0.799", "Si 2.573 -0.162 -0.959", "O -1.297 -0.038 0.624", "O -2.515 -0.812 0.808", "O -1.280 0.378 -2.002", "O -2.157 2.377 0.816", "O -1.917 2.806 -1.564", "H 3.565 -2.757 0.572", "H 2.642 -3.332 -1.571", "H 0.411 -3.895 1.570", "H -0.680 -2.880 -0.311", "H -0.729 -0.436 2.991", "H 1.455 -1.052 2.823", "H 0.754 2.154 0.224", "H 2.544 1.577 1.709", "H 1.770 0.032 -2.203", "H 3.957 0.307 -1.254", "H -2.370 -1.580 0.227", "H -1.210 0.135 -1.030", "H -0.397 0.233 -2.376", "H -1.611 1.864 -1.862", "H -3.091 2.358 1.079", "H -1.826 1.404 0.828", "H -2.055 2.685 -0.443", "H -1.177 3.417 -1.722"], "intermediate 1": ["Si 1.851 2.025 1.392", "Si -0.499 2.247 1.510", "Si -1.240 0.017 1.536", "Si 0.586 -1.436 1.204", "Si 2.328 -0.154 2.139", "O -1.452 0.031 -0.504", "O -2.623 0.773 -0.946", "O -1.536 -2.201 -1.898", "O 0.432 0.772 -2.195", "O 0.443 -1.488 -3.238", "H 2.615 3.087 2.105", "H 2.252 2.087 -0.046", "H -0.851 2.976 2.763", "H -0.961 3.091 0.372", "H -2.692 -0.345 1.533", "H -1.047 -0.105 3.073", "H 0.415 -2.714 1.955", "H 0.960 -1.797 -0.192", "H 3.691 -0.607 1.738", "H 2.263 -0.203 3.627", "H -3.347 0.337 -0.458", "H -2.354 -2.212 -2.420", "H -1.584 -1.377 -1.316", "H 0.549 -0.511 -2.826", "H 1.238 1.021 -1.716", "H -0.263 0.577 -1.492", "H -0.398 -1.881 -2.720", "H 1.224 -2.010 -2.981"], "saddle 2": ["Si 1.616 1.267 1.724", "Si -0.464 1.799 0.739", "Si -1.783 -0.100 1.146", "Si -0.422 -1.901 2.085", "Si 1.226 -0.578 3.137", "O -1.364 -1.129 -0.260", "O -1.963 -0.601 -1.701", "O 0.102 -0.398 -3.123", "O 0.773 2.086 -3.434", "O 1.262 -1.423 -1.086", "H 2.584 0.859 0.668", "H 2.232 2.408 2.461", "H -0.253 2.163 -0.693", "H -1.018 3.012 1.409", "H -3.241 -0.007 0.817", "H -1.942 0.256 2.653", "H -1.271 -2.572 3.114", "H 0.246 -2.993 1.320", "H 2.481 -1.338 3.404", "H 0.725 -0.088 4.453", "H -2.500 -1.378 -1.935", "H -0.807 -0.456 -2.603", "H 0.347 0.583 -3.247", "H 0.746 -0.803 -2.442", "H 0.286 2.523 -4.152", "H 0.532 2.578 -2.631", "H 0.361 -1.411 -0.676", "H 1.507 -2.359 -1.147"], "the products' complex": ["Si -0.368 -0.424 3.109", "Si -1.471 -1.595 1.394", "Si 0.193 -2.406 -0.057", "Si 2.356 -0.227 0.499", "Si 1.148 1.041 2.070", "O 1.292 -1.187 -0.355", "O -1.873 2.042 -0.802", "O 0.606 2.602 -1.843", "O 0.686 0.056 -2.895", "O -2.059 -0.067 -2.561", "H 0.400 -1.399 3.931", "H -1.320 0.293 4.000", "H -2.289 -2.721 1.923", "H -2.366 -0.664 0.656", "H -0.337 -2.826 -1.377", "H 0.909 -3.552 0.563", "H 3.343 -1.101 1.186", "H 3.065 0.607 -0.502", "H 2.076 1.672 3.048", "H 0.392 2.114 1.370", "H 1.011 -0.447 -2.124", "H -1.790 1.752 0.119", "H -0.957 2.304 -1.072", "H 1.332 2.715 -1.211", "H -0.294 -0.059 -2.852", "H 0.744 1.705 -2.240", "H -2.084 0.644 -1.873", "H -2.343 -0.872 -2.104"], "saddle 3": ["Si 1.876 1.335 1.123", "Si -0.472 1.537 1.256", "Si -1.219 -0.667 1.586", "Si 0.665 -2.237 1.452", "Si 2.411 -0.763 2.050", "O -1.263 -1.345 -0.063", "O -2.499 -0.813 -1.040", "O -2.124 1.400 -2.449", "O 0.755 -0.894 -1.788", "O 0.342 1.353 -2.771", "H 2.609 2.444 1.800", "H 2.297 1.349 -0.307", "H -0.811 2.394 2.430", "H -0.976 2.249 0.047", "H -2.683 -0.837 1.850", "H -0.788 -0.650 3.079", "H 0.439 -3.220 2.554", "H 1.086 -3.037 0.267", "H 3.745 -1.244 1.589", "H 2.484 -0.630 3.533", "H -2.586 -1.610 -1.590", "H -2.263 0.567 -1.905", "H -2.401 2.132 -1.875", "H -0.709 1.457 -2.639", "H 0.730 -1.600 -2.452", "H 0.004 -1.082 -1.157", "H 0.567 0.397 -2.366", "H 0.783 2.018 -2.214"]}, "run_times": ["search by a learned potential (OrbMol-v2) plus a model of solvation (28 atoms): 624 s on 32 vCPUs (AMD EPYC).", "convergence of saddles, with the descents to their ends, by B3LYP-D4 in C-PCM water, in PySCF, 5 runs (28 atoms): 932 to 1,270 s each on 8 vCPUs (AMD EPYC, Intel Xeon).", "relaxation of the lowest candidates by B3LYP-D4 in C-PCM water, in PySCF, 4 runs (16 to 28 atoms): 139 to 576 s each on 8 vCPUs (AMD EPYC).", "vibrations by B3LYP-D4 in C-PCM water, in PySCF, 6 runs (28 atoms): 503 to 1,268 s each on 32 vCPUs (AMD EPYC, Intel Xeon).", "def2-TZVPD single points in PySCF, in four functionals in SMD water, and in ωB97M-V also in C-PCM and a vacuum, 12 runs (3 to 28 atoms): 18 to 1,185 s each on 4 vCPUs (AMD EPYC, Intel Xeon).", "search by a learned potential (OrbMol-v2) plus a model of solvation, 3 runs (13 to 16 atoms): 31 to 121 s each on 16 vCPUs (AMD EPYC).", "relaxation of the lowest candidates by B3LYP-D4 in C-PCM water, in PySCF, 4 runs (3 to 15 atoms): 17 to 130 s each on 4 vCPUs (AMD EPYC).", "vibrations by B3LYP-D4 in C-PCM water, in PySCF, 2 runs (15 to 16 atoms): 135 to 146 s each on 16 vCPUs (AMD EPYC).", "vibrations by B3LYP-D4 in C-PCM water, in PySCF, 3 runs (3 to 13 atoms): 7 to 184 s each on 4 vCPUs (AMD EPYC, Intel Xeon).", "search by a learned potential (OrbMol-v2) plus a model of solvation, 2 runs (3 to 4 atoms): 10 to 60 s each on 4 vCPUs (AMD EPYC)."]}